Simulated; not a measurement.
{"material": "amorphous SiO₂/largely crystalline HfO₂ with an oxide layer of 50% Ge and 50% Sr", "family": "dipole layers between amorphous silica and largely crystalline hafnia", "design": {"dopant": "Ge", "codopant": "Sr", "share": 50}, "added_cations_1e14_per_cm2": {"Ge": 3.63, "Sr": 3.63}, "method": "Learned potentials made this structure. NEP89 quenched the two films, and PET-MAD relaxed them, and then, with every mass set to 25 u, melted the middle of the stack at 5000 K, held it at 3200 K for 4.5 ps, cooled it to 1400 K in 9 ps and then to 100 K, and relaxed it. r²SCAN at 500 eV (PAW, Γ point, dipole correction) then relaxed it for up to 12 steps, towards 0.12 eV/Å. Atoms tagged 0 stayed where the potentials put them, and those tagged 2 moved as one body. The undoped stacks' and crystalline oxides' values were calculated beforehand in the DFT code, with the same PAW files. A threshold shift is the vacuum step of a blank, which is the same stack with a layer of HfO₂, less this stack's.", "check_against_measurements": "This method missed its check: for six elements, differences between mean shifts were 0.32 V off, where 0.25 was allowed and predicting no change gives 0.44. That supports a large change's direction, and not its size. The other quantities are unchecked. No measured shift was compared for Ge. Measured with Sr alone, in other stacks: the most negative of five caps of unknown dose (Kirsch et al., Applied Physics Letters, 2008), whose shifts were 0.25 to 0.6 V in size (Sivasubramani et al., VLSI Symposium 2007).", "limits": "There is no silicon channel, gate metal or fixed charge, and the layer was put at the interface by hand. The potentials have no explicit long-range electrostatics. PET-MAD's energies favour large dipoles more than r²SCAN's do, so it probably exaggerates differences between layers. The slab's free faces can set its gap. The melt's height is fixed by an assumed volume for each oxide, which the added thickness mostly repeats.", "note": "This is one small glass. Its step scatters from glass to glass by 0.6 to 1.2 V, depending on the layer, so only the mean of many is a prediction. A state's shares are as the DFT code divides it among the atoms, and another division would give other shares.", "zero_of_the_shifts": "The blank only adds HfO₂ to HfO₂, which should shift nothing, yet its vacuum step lies 0.26 ± 0.05 V from that of the stack with no layer, for an unknown cause. So the zero of these shifts is unsure by about that much, and those from the blank were mostly more negative than the measured ones.", "threshold_shift_of_all_cells_V": {"mean": -0.64, "standard_error": 0.074, "cells": 128, "mean_from_the_stack_with_no_layer": -0.375}, "r2SCAN": {"vacuum_step_hafnia_less_silica_eV": -0.604, "slab_gap_eV": 3.934, "highest_filled_state_shares": {"O": 0.95, "Si": 0.0, "Hf": 0.05, "Sr": 0.0, "Ge": 0.0}, "lowest_empty_state_shares": {"O": 0.61, "Si": 0.05, "Hf": 0.11, "Sr": 0.05, "Ge": 0.18}, "threshold_shift_V": -0.673, "largest_force_left_eV_per_angstrom": 0.12, "dopants": {"Ge": {"effective_coordination_number": 4.21, "oxygen_bond_angstrom": 1.769, "share_of_its_oxygens_on_Si": 0.44, "share_of_its_oxygens_on_Hf": 0.5}, "Sr": {"effective_coordination_number": 5.27, "oxygen_bond_angstrom": 2.543, "share_of_its_oxygens_on_Si": 0.33, "share_of_its_oxygens_on_Hf": 0.72}}, "Si_O_Si_bridges": 42, "oxygens_on_one_Si": 12, "O_O_bonds": 0}, "structure_from_the_learned_potentials": {"cell_angstrom": [10.5, 10.5, 29.0], "elements": "O O O O O O Si O Si Si Si O O O O O Si Si Si O O O O O O Si Si Si O O O Si O O O O Si O O O O Si O O O O Si Si O O Si Si O O Si O O O O O Si Si Si Si O O O Si O O O Si O O Hf O O Hf Hf Hf O O O Hf O O O O Hf O O O Hf O O Hf O O O O Hf O Hf O O Hf O O O O O O Hf Hf Hf O Hf Hf O O O Hf Hf O Hf O O O Hf O Hf O O O O O O O O Hf Hf O O Hf Sr Ge O O Sr O O Sr O Ge Sr O O Ge O O O O Ge O", "tags": "01000110010010111010110110011101111010000110111101110000110000011010101022221112112112212212212122211122122221112211111112221112121121212122221111111111111111111111", "positions_angstrom": [[2.609, 7.785, 8.225], [3.554, 5.676, 11.017], [5.663, 5.964, 8.442], [4.306, 8.141, 6.276], [8.296, 1.01, 6.113], [7.291, 9.712, 9.714], [9.708, 1.846, 11.432], [8.242, 5.737, 7.436], [5.286, 4.387, 8.375], [6.779, 4.753, 13.491], [10.488, 8.053, 6.39], [6.395, 3.799, 7.366], [2.523, 8.017, 14.382], [2.153, 3.563, 5.656], [5.207, 3.871, 9.93], [1.32, 9.612, 9.426], [1.926, 5.637, 10.862], [8.825, 5.439, 5.95], [1.287, 8.05, 9.057], [3.838, 4.085, 7.713], [3.901, 3.283, 12.246], [4.161, 9.772, 15.297], [0.274, 1.742, 5.946], [5.8, 5.079, 12.248], [6.05, 0.543, 12.985], [6.728, 1.001, 6.443], [0.624, 3.317, 6.191], [5.211, 10.117, 11.924], [7.536, 7.087, 9.779], [10.163, 0.464, 10.746], [6.477, 1.127, 8.071], [5.97, 0.048, 9.185], [1.196, 5.4, 12.263], [8.149, 1.634, 11.803], [7.059, 3.153, 13.502], [6.797, 8.0, 7.46], [0.774, 3.232, 9.284], [1.538, 8.068, 5.872], [9.853, 0.628, 8.141], [2.889, 5.972, 6.201], [6.051, 10.086, 6.019], [3.121, 9.529, 14.109], [1.442, 1.743, 9.247], [4.785, 4.361, 5.296], [2.092, 2.86, 14.331], [1.689, 4.382, 9.895], [3.495, 3.558, 13.818], [0.451, 0.449, 9.34], [9.567, 6.902, 5.652], [9.985, 3.033, 10.325], [7.303, 1.573, 13.182], [7.322, 8.414, 10.708], [9.976, 4.324, 5.621], [4.895, 9.647, 8.341], [7.15, 6.618, 8.254], [6.222, 2.207, 5.459], [1.757, 0.004, 14.227], [1.307, 7.042, 10.308], [7.487, 4.775, 5.187], [0.604, 3.731, 7.745], [3.409, 4.463, 6.179], [5.507, 8.925, 7.022], [6.265, 3.812, 5.745], [4.603, 4.467, 11.329], [5.161, 0.477, 10.535], [0.049, 7.833, 8.042], [0.024, 2.038, 12.824], [2.859, 7.511, 6.641], [8.513, 8.308, 11.822], [9.984, 9.557, 6.041], [8.084, 5.712, 13.268], [9.77, 0.587, 6.534], [8.875, 3.806, 21.799], [1.882, 9.057, 21.806], [7.126, 10.471, 22.284], [3.626, 1.411, 23.813], [7.189, 2.586, 19.716], [2.157, 3.613, 19.715], [0.192, 6.43, 18.549], [5.377, 2.558, 23.387], [10.4, 7.341, 13.797], [3.693, 4.829, 20.223], [3.631, 9.102, 23.764], [8.843, 9.403, 19.632], [0.286, 2.603, 19.706], [1.879, 6.336, 21.996], [7.128, 6.662, 23.808], [0.177, 10.491, 20.062], [7.127, 5.221, 22.283], [1.878, 3.808, 21.802], [9.881, 7.19, 16.831], [5.381, 3.804, 21.8], [3.627, 10.47, 22.287], [9.252, 10.284, 17.828], [8.877, 9.055, 21.802], [8.435, 2.512, 15.962], [0.129, 6.662, 23.81], [5.376, 1.084, 21.998], [7.128, 1.412, 23.809], [1.641, 4.95, 18.237], [0.186, 1.27, 18.203], [1.788, 2.577, 17.323], [8.877, 2.559, 23.384], [3.629, 3.853, 23.758], [3.772, 2.431, 19.28], [1.88, 7.806, 23.388], [1.878, 1.085, 21.998], [0.127, 1.413, 23.811], [3.63, 6.66, 23.809], [7.078, 5.033, 20.217], [7.481, 7.993, 19.328], [1.65, 10.364, 17.862], [0.128, 10.472, 22.287], [3.628, 5.221, 22.282], [8.845, 3.736, 19.585], [7.12, 10.33, 20.199], [5.45, 3.486, 19.736], [1.618, 6.228, 13.983], [10.402, 1.426, 15.655], [5.373, 9.766, 17.763], [5.794, 4.505, 17.924], [5.378, 7.808, 23.384], [1.878, 2.558, 23.386], [0.127, 9.103, 23.762], [5.502, 9.156, 19.597], [3.596, 9.9, 20.046], [4.948, 7.286, 19.083], [8.878, 1.082, 21.996], [1.746, 9.152, 19.532], [5.376, 9.056, 21.799], [6.64, 6.311, 18.72], [8.788, 4.326, 15.516], [5.378, 6.333, 21.994], [10.39, 7.991, 19.719], [7.125, 9.104, 23.759], [1.908, 7.654, 18.209], [7.128, 3.855, 23.76], [6.674, 6.959, 16.816], [0.125, 3.854, 23.757], [0.128, 5.222, 22.284], [8.878, 7.808, 23.387], [8.879, 6.334, 21.996], [10.482, 5.132, 20.158], [8.349, 6.196, 16.089], [6.618, 9.698, 15.724], [2.047, 4.194, 16.677], [3.748, 4.666, 16.6], [1.112, 5.214, 15.625], [3.962, 7.38, 16.868], [8.045, 7.936, 14.771], [3.787, 9.778, 12.629], [0.175, 9.204, 15.929], [5.957, 8.679, 11.613], [5.392, 3.911, 16.172], [3.778, 0.968, 17.215], [6.479, 2.498, 16.459], [6.208, 5.08, 15.014], [8.753, 7.369, 13.271], [8.017, 1.01, 14.52], [4.547, 2.9, 14.87], [9.151, 2.614, 17.802], [8.676, 5.412, 18.167], [0.92, 1.582, 14.242], [3.333, 5.151, 13.967]]}, "structure_after_r2SCAN": {"cell_angstrom": [10.5, 10.5, 29.0], "elements": "O O O O O O Si O Si Si Si O O O O O Si Si Si O O O O O O Si Si Si O O O Si O O O O Si O O O O Si O O O O Si Si O O Si Si O O Si O O O O O Si Si Si Si O O O Si O O O Si O O Hf O O Hf Hf Hf O O O Hf O O O O Hf O O O Hf O O Hf O O O O Hf O Hf O O Hf O O O O O O Hf Hf Hf O Hf Hf O O O Hf Hf O Hf O O O Hf O Hf O O O O O O O O Hf Hf O O Hf Sr Ge O O Sr O O Sr O Ge Sr O O Ge O O O O Ge O", "tags": "01000110010010111010110110011101111010000110111101110000110000011010101022221112112112212212212122211122122221112211111112221112121121212122221111111111111111111111", "positions_angstrom": [[2.609, 7.785, 8.225], [3.664, 5.779, 10.868], [5.663, 5.964, 8.442], [4.306, 8.141, 6.276], [8.296, 1.01, 6.113], [7.322, 9.741, 9.603], [9.814, 2.013, 11.416], [8.242, 5.737, 7.436], [5.286, 4.387, 8.375], [6.959, 5.134, 13.336], [10.488, 8.053, 6.39], [6.395, 3.799, 7.366], [2.68, 8.383, 14.403], [2.153, 3.563, 5.656], [5.286, 3.884, 9.919], [1.277, 9.615, 9.449], [2.034, 5.655, 10.815], [8.825, 5.439, 5.95], [1.283, 8.058, 9.059], [3.838, 4.085, 7.713], [4.141, 3.502, 12.278], [4.322, 10.146, 15.324], [0.274, 1.742, 5.946], [5.962, 5.368, 12.078], [6.216, 0.816, 12.99], [6.728, 1.001, 6.443], [0.624, 3.317, 6.191], [5.403, 10.323, 11.959], [7.519, 7.124, 9.775], [10.186, 0.588, 10.764], [6.477, 1.127, 8.071], [5.977, 0.06, 9.165], [1.419, 5.428, 12.261], [8.274, 1.896, 11.851], [7.162, 3.515, 13.455], [6.797, 8.0, 7.46], [0.856, 3.262, 9.267], [1.538, 8.068, 5.872], [9.853, 0.628, 8.141], [2.889, 5.972, 6.201], [6.051, 10.086, 6.019], [3.286, 9.879, 14.133], [1.472, 1.75, 9.223], [4.785, 4.361, 5.296], [2.312, 3.251, 14.261], [1.814, 4.381, 9.862], [3.72, 3.937, 13.799], [0.449, 0.48, 9.35], [9.567, 6.902, 5.652], [10.05, 3.146, 10.26], [7.417, 1.923, 13.215], [7.41, 8.505, 10.648], [9.976, 4.324, 5.621], [4.895, 9.647, 8.341], [7.15, 6.618, 8.254], [6.222, 2.207, 5.459], [1.962, 0.412, 14.201], [1.322, 7.026, 10.283], [7.487, 4.775, 5.187], [0.604, 3.731, 7.745], [3.409, 4.463, 6.179], [5.507, 8.925, 7.022], [6.265, 3.812, 5.745], [4.76, 4.641, 11.271], [5.269, 0.58, 10.525], [0.049, 7.833, 8.042], [0.236, 2.28, 12.716], [2.859, 7.511, 6.641], [8.727, 8.512, 11.585], [9.984, 9.557, 6.041], [8.281, 5.996, 12.958], [9.77, 0.587, 6.534], [9.174, 4.654, 21.676], [2.181, 9.905, 21.683], [7.424, 11.319, 22.162], [3.924, 2.259, 23.69], [7.473, 3.4, 19.629], [2.457, 4.399, 19.621], [0.49, 7.181, 18.461], [5.676, 3.406, 23.264], [10.692, 7.618, 13.409], [3.97, 5.652, 20.085], [3.929, 9.95, 23.642], [9.12, 10.202, 19.529], [0.584, 3.4, 19.604], [2.177, 7.184, 21.874], [7.427, 7.51, 23.686], [0.475, 11.288, 19.957], [7.426, 6.069, 22.16], [2.176, 4.656, 21.679], [10.264, 7.746, 16.635], [5.679, 4.652, 21.677], [3.925, 11.318, 22.165], [9.531, 11.03, 17.721], [9.176, 9.903, 21.68], [8.615, 3.028, 15.951], [0.427, 7.51, 23.688], [5.674, 1.932, 21.876], [7.426, 2.26, 23.686], [1.906, 5.665, 18.073], [0.486, 2.009, 18.132], [2.053, 3.204, 17.238], [9.175, 3.407, 23.261], [3.927, 4.701, 23.636], [4.06, 3.227, 19.178], [2.178, 8.654, 23.266], [2.176, 1.933, 21.875], [0.425, 2.261, 23.688], [3.928, 7.508, 23.686], [7.358, 5.855, 20.09], [7.79, 8.785, 19.164], [1.906, 11.045, 17.75], [0.426, 11.32, 22.164], [3.926, 6.069, 22.16], [9.144, 4.49, 19.487], [7.416, 11.139, 20.085], [5.735, 4.297, 19.618], [1.852, 6.571, 13.823], [10.611, 1.978, 15.571], [5.819, 10.616, 17.648], [6.027, 5.31, 17.787], [5.677, 8.656, 23.262], [2.176, 3.406, 23.264], [0.425, 9.951, 23.639], [5.81, 9.966, 19.455], [3.898, 10.698, 19.879], [5.255, 8.09, 18.927], [9.176, 1.93, 21.874], [2.041, 9.913, 19.438], [5.674, 9.904, 21.677], [6.935, 7.111, 18.589], [8.949, 4.824, 15.406], [5.677, 7.181, 21.871], [10.655, 8.788, 19.558], [7.424, 9.952, 23.636], [2.219, 8.344, 18.201], [7.426, 4.703, 23.638], [7.029, 7.628, 16.648], [0.423, 4.702, 23.635], [0.426, 6.07, 22.161], [9.177, 8.656, 23.265], [9.177, 7.182, 21.874], [10.794, 5.927, 20.05], [8.686, 6.717, 16.006], [6.828, 9.981, 15.588], [2.275, 4.794, 16.573], [3.96, 5.305, 16.465], [1.27, 5.629, 15.445], [4.109, 7.845, 16.812], [8.388, 8.259, 14.532], [3.977, 10.022, 12.658], [0.406, 9.866, 15.943], [6.158, 8.877, 11.687], [5.62, 4.555, 16.092], [4.094, 1.624, 17.08], [6.701, 3.183, 16.493], [6.399, 5.608, 14.822], [9.023, 7.605, 13.039], [8.119, 1.437, 14.586], [4.726, 3.374, 14.95], [9.423, 3.302, 17.73], [8.974, 6.101, 18.057], [1.136, 2.005, 14.166], [3.596, 5.536, 13.829]]}, "run_times": ["melt and quench of 2 cells with the learned potential PET-MAD, 64 runs (164 atoms): 3,518 to 6,139 s each on 4 vCPUs (AMD EPYC).", "r²SCAN relaxation, 128 runs (164 atoms): 112 to 991 s each on 16 vCPUs (AMD EPYC, Intel Xeon).", "HSE06 single point, 4 runs (164 atoms): 433 to 729 s each on 16 vCPUs (AMD EPYC, Intel Xeon)."]}